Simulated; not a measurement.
{"formula": "TaHTeSe", "space_group": "R3m", "property": "spin–orbit splittings at the band edges", "method": {"name": "r²SCAN with spin–orbit coupling", "program": "dft", "known_error": "In our tests on 11 semiconductors with no atom heavier than tellurium, r²SCAN's split-off energies were typically 5% under the measured ones (in Carrier and Wei, arXiv:cond-mat/0403409), while its gaps are usually too narrow, and its spin splittings have had only one test against measurement (Sakano et al., arXiv:1205.3005)."}, "notes": ["The bands, and so the gap, were made self-consistent with spin–orbit coupling, with no atom moved.", "Coordinates of k are in the reciprocal axes of the conventional cell.", "The remaining notes are on the crystal's structure and ground state.", "The gap in r²SCAN+rVV10 is typically 20 to 30% too narrow, by our tests.", "With spin–orbit coupling a gap in r²SCAN+rVV10 is usually too narrow, so it needn't be nearer the real one than the gap without."], "values": {"r²SCAN_gap_without_the_coupling_eV": 1.56, "r²SCAN_gap_with_the_coupling_eV": 1.31, "valence_top_at": "near k = (0.01, 0.06, 1.45)", "conduction_bottom_at": "near k = (0.19, 0.19, 0)", "valence_spin_splitting_meV": 170, "conduction_spin_splitting_meV": 120}, "structure": {"cell": {"a": 3.508, "c": 21.13}, "sites": [["Ta", "3a", 0, 0, 0], ["H", "3a", 0, 0, 0.3374], ["Te", "3a", 0, 0, 0.7601], ["Se", "3a", 0, 0, 0.5865]], "relaxed_in": "r²SCAN+rVV10", "starting_structure": "a calculated one from the Alexandria database"}, "ground_state": {"method": "r²SCAN+rVV10", "program": "dft", "energy_above_hull_meV_per_atom": 8, "magnetic_order": "none"}, "notes_on_the_results": {"notes": ["Without the coupling, neither edge is a threefold level that lies clear of the other bands, so no split-off energy is given.", "Spins at the valence edge: the band's two branches lie 168 meV apart. The edge lies 0.135 Å⁻¹ from the zone-boundary point k = (0, 0, 1.5), where time reversal makes them meet, and 170 meV higher than the band there. That is more than the splitting, so the edge has been moved by something else, and no linear coefficient describes it. Close to that point the band's branches part by 2αk, with α of 1.33 eV Å across [0 0 1] and next to nothing along it, which doesn't count as the edge's.", "Spins at the conduction edge: the band's two branches lie 122 meV apart. The edge is a valley away from the k-points at which time reversal makes them meet, so it has no linear coefficient."]}, "run_times": {"this_property": ["r²SCAN single point, 2 runs (4 atoms): 7 s (196 k-points) and 12 s (578 k-points) on 4 vCPUs (Intel Xeon).", "r²SCAN single point with band energies, 4 runs (4 atoms, 196 k-points): from 6 s (bands at 22 k-points) to 18 s (bands at 96 k-points) on 4 vCPUs (Intel Xeon), summing to 45 s.", "r²SCAN+SOC single point with band energies (4 atoms, 196 k-points, with a search for the band edges over many further k-points): 27 s on 4 vCPUs (Intel Xeon).", "Together these used 6.1 vCPU-minutes."]}}